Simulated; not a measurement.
{"formula": "Sb2Se3", "space_group": "Pnma", "property": "quasiparticle band gap", "method": {"name": "G₀W₀ from r²SCAN, without phonons or spin–orbit coupling, but for the values that name the coupling", "program": "dft", "known_error": "In our tests on 16 semiconductors with heavy atoms, none an oxide, G₀W₀ from r²SCAN missed the measured band gap by 0.2 eV on average without spin–orbit coupling, and by 0.13 with it."}, "notes": ["For the gap with spin–orbit coupling, each band edge is moved as the coupling moves it in r²SCAN.", "The DFT code gives the quasiparticle levels, and our own scripts extrapolate them in plane waves and k-points and interpolate them onto a denser mesh of k-points.", "Coordinates of k are in the reciprocal axes of the conventional cell."], "caution": "Some of these results are doubtful; see the notes after them.", "values": {"band_gap_eV": 1.47, "gap_type": "indirect, but nearly direct", "valence_top_at": "near k = (0, 0, 0.18)", "conduction_bottom_at": "near k = (0, 0, 0.33)", "least_direct_gap_eV": 1.49, "least_direct_gap_at": "near k = (0, 0, 0.22)", "numerical_error_eV": 0.06, "quasiparticle_weight_at_valence_top": 0.76, "quasiparticle_weight_at_conduction_bottom": 0.78, "gap_between_the_same_states_in_r²SCAN_eV": 1.13, "gap_between_the_same_states_with_bare_exchange_eV": 5.3, "band_gap_with_spin_orbit_eV": 1.37, "least_direct_gap_with_spin_orbit_eV": 1.39}, "measured": ["The measured least direct gap is 1.17 eV, at room temperature, on a polycrystalline film (quoted by Chen et al., Frontiers of Optoelectronics, 2017).", "A measured gap includes the effects of vibrations and of spin–orbit coupling, which usually narrow it, and an optical one is lower again by the exciton's binding. Where the gap is indirect, a value that isn't said to be direct or indirect may be the lowest direct gap.", "Measured: band gap 1.2 eV (orthorhombic).", "Measured: band gap 1.2 eV (300 K).", "Measured: band gap 1.2 eV (orthorhombic, 0 K, approximate).", "Measured: smallest direct gap 1.22 eV.", "Measured: smallest direct gap 1.17 eV (orthorhombic, 298 K)."], "structure": {"cell": {"a": 12.011, "b": 3.989, "c": 11.603}, "sites": [["Sb", "4c", 0.0302, 0.25, 0.1709], ["Sb", "4c", 0.3552, 0.25, 0.9615], ["Se", "4c", 0.0531, 0.25, 0.6287], ["Se", "4c", 0.2104, 0.25, 0.306], ["Se", "4c", 0.3721, 0.25, 0.5542]], "relaxed_in": "r²SCAN+rVV10", "starting_structure": "a measured one from the Crystallography Open Database"}, "ground_state": {"method": "r²SCAN+rVV10", "program": "dft", "energy_above_hull_meV_per_atom": 0, "band_gap_eV": 1.11, "band_gap_with_spin_orbit_eV": 1.03, "magnetic_order": "none"}, "notes_on_the_results": {"notes": ["G₀W₀ starts from r²SCAN without rVV10, whose gap on this structure is 1.13 eV.", "At their nearest, the two edges' k-points lie 0.08 Å⁻¹ apart.", "Other k-points, in another valley or along a flat band, lie so near an edge in energy that whether the gap is direct is too close to tell. Taken at face value, the valence band is 0.03 eV lower at the zone-boundary point k = (0.5, 0, 0) than at a point near k = (0, 0, 0.18).", "On 12 k-points, with the screening and the empty bands cut off at 100 eV, G₀W₀'s gap is an unconverged 1.33 eV. Extrapolating the mesh, from 4 and 12 points, changes that by +0.02 eV. Extrapolating the basis, by runs with harder PAW files and cutoffs of up to 260 eV on a coarser mesh, and by a remainder that is fitted to higher cutoffs in small cells, changes it by +0.13 eV. An edge lies between the mesh's points, where the correction is interpolated. The numerical error is about ±0.06 eV, mostly from the basis."]}, "run_times": {"this_property": ["G₀W₀@r²SCAN quasiparticle energies with their ground state, 3 runs (20 atoms): from 48 s (2 k-points, 1,418 bands, 100 eV screening cutoff) to 74 s (4 k-points, 1,418 bands, 100 eV screening cutoff) on 4 vCPUs (AMD EPYC), summing to 3.2 min.", "G₀W₀@r²SCAN quasiparticle energies with their ground state, 2 runs (20 atoms): 70 s (2 k-points, 2,856 bands, 165 eV screening cutoff) and 1.8 min (12 k-points, 1,418 bands, 100 eV screening cutoff) on 16 vCPUs (AMD EPYC).", "G₀W₀@r²SCAN quasiparticle energies with their ground state (20 atoms, 2 k-points, 5,473 bands, 260 eV screening cutoff): 87 s on 60 vCPUs (AMD EPYC).", "r²SCAN+rVV10 single point with band energies, 2 runs (20 atoms, 20 k-points): 18 s (bands at 4 k-points) and 25 s (bands at 5 k-points) on 4 vCPUs (AMD EPYC).", "r²SCAN single point (20 atoms, 20 k-points): 16 s on 4 vCPUs (AMD EPYC).", "r²SCAN single point (20 atoms, 84 k-points): 13 s on 16 vCPUs (AMD EPYC).", "r²SCAN single point with band energies, 3 runs (20 atoms, 20 k-points): from 10 s (bands at 41 k-points) to 18 s (bands at 59 k-points) on 16 vCPUs (AMD EPYC), summing to 44 s.", "r²SCAN single point with band energies (20 atoms, 20 k-points, bands at 5 k-points): 23 s on 4 vCPUs (AMD EPYC).", "r²SCAN+SOC single point with band energies (20 atoms, 20 k-points, with a search for the band edges over many further k-points): 33 s on 16 vCPUs (AMD EPYC).", "Together these used 2.9 vCPU-hours."]}}